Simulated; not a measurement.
{"film": "amorphous GeS₂", "guest": "Co", "charge": "0", "method": "Plane-wave PAW DFT in our DFT code, at Γ, in fixed periodic cells with one added atom of the guest. Many starts were proposed by a learned potential, and r²SCAN found every structure here, with a cutoff of 330 eV, coarse grids and a held total spin. Energies are single points at those structures, with a free spin and the program's search for lower electronic states, in r²SCAN, r²SCAN+rVV10 and PBEsol at 570 eV, and in HSE06 and DD-PBE0 at 510 eV. (The cutoffs are smooth, and the program's warnings quote their upper ends, 10% higher.) Another method may prefer another site, spin or path than r²SCAN's. DD-PBE0 is PBE0 with 1/ε∞ of exact exchange, here 0.23. A full shell with a wide gap was tested for a magnetic state only in r²SCAN. There is no spin–orbit coupling, and no thermal or zero-point term. A cell's highest filled and lowest empty Kohn–Sham levels are given where they lie at the guest, shifted for its images, which can put them outside the gap.", "cells": "The film is modelled by 6 periodic cells, with no surface, which were chosen from 10 for a low energy and a wide gap. First a learned NEP potential quenched them from the melt at a median rate of about 0.5 K/ps under 0.3 GPa, and the learned PET-MAD-S 1.6 annealed those. r²SCAN, in an earlier build of our DFT code, then aged each by keeping whichever of over 100 local disturbances lowered it, and r²SCAN+rVV10 relaxed it to zero stress. This record uses 2 of them. ", "check_against_measurements": "This film and charge haven't been checked. In the method's main check, which it missed, singly charged ions' barriers in SiO₂ and As₂Se₃ were about a quarter too low. Six looser comparisons were from 56% too low to 31% too high, and four disputed or doubtful measurements were missed by factors of 2 to 9.", "known_errors": "Cells' barriers scatter by a median 21% of their mean. A missed chain leaves a barrier too high, and a missed site too low. Searched twice as hard from another seed, 11 barriers under 2.8 eV moved by a mean of 7% (37% at worst). Higher ones are usually too high: 11 moved by a mean of 12% (39% at worst), mostly downwards. The RPA, at r²SCAN's structures, differed from 113 full shells' barriers by a mean of 4%, and VASP's r²SCAN from 14 barriers by 1%. In cells four times as large, 9 barriers at charge +1 moved by a mean of 1.4%, and 3 other saddles weren't found again. Real films have rarer and deeper traps, and other defects, than a few small cells do.", "film_alone": {"atoms_in_a_cell": {"Ge": 34, "S": 68}, "density_g_per_cm3": 2.77, "r²SCAN_permittivity_at_Γ_as_a_median_of_three_cells": {"static": 6.29, "optical": 4.33}, "flaws_summed_over_these_cells": {"Ge with 2 bonds": 3, "Ge with 3 bonds": 2}}, "definitions": "A cell's barrier is the highest top on the lowest chain of hops found that takes the guest from its lowest site to a site at least 10 Å away, and counts from the lowest site. The search, in r²SCAN, pulled the guest from the low sites in many directions, ran elastic bands between some of them, converged the saddles that mattered, and relaxed to both sides of each. The other methods were run only at the first site and r²SCAN's one or two highest tops, so they can miss their own highest. It's that atom's own barrier, with no field and no other defect. The charge is the whole cell's, and the barrier has no correction for its images. The film's strain energy is that of its atoms as they stand, with the guest taken away, over the untouched film. Its lasting change compares the last site with the first, each emptied and relaxed. Two of the film's atoms count as bonded up to 0.33 Å over their covalent radii's sum, unless both are Si, Ge, B or P and they share two or more N, O or C neighbours. A bond is listed as broken or made only if their distance also changes by over 0.5 Å, and a metal's contacts with metals, Si or Ge aren't listed.", "this_charge's_mean_energy_over_the_stablest_at_mid-gap_eV": {"r²SCAN": 0.0, "HSE06": 0.0}, "mean_barrier_eV": {"r²SCAN": 1.77, "r²SCAN+rVV10": 1.76, "PBEsol": 1.9, "HSE06": 1.64, "DD-PBE0": 1.66}, "methods_spread_percent_of_r²SCAN's": 15, "methods_agree_on_the_cells'_order": true, "rates": {"about": "log₁₀ of the rate a second of such a move, from each method's mean barrier, with an assumed prefactor of 10¹³ a second, no field, and the film and the charge unchanged. An error of 0.2 eV is 1.5 powers of ten at 400 °C.", "100 °C": {"r²SCAN": -10.9, "r²SCAN+rVV10": -10.8, "PBEsol": -12.7, "HSE06": -9.1, "DD-PBE0": -9.4, "r²SCAN's_slowest_and_fastest_cells": [-12.3, -9.4]}, "400 °C": {"r²SCAN": -0.3, "r²SCAN+rVV10": -0.2, "PBEsol": -1.2, "HSE06": 0.7, "DD-PBE0": 0.6, "r²SCAN's_slowest_and_fastest_cells": [-1.0, 0.6]}}, "by_cell": {"cell 1": {"search": "127 pulls and 6 bands met 122 sites and 9 converged saddles, in 5,391 force calls, of which the last 4,009 gained little or nothing.", "barrier_eV": {"r²SCAN": 1.87, "r²SCAN+rVV10": 1.89, "PBEsol": 2.26, "HSE06": 1.66, "DD-PBE0": 1.7, "r²SCAN in VASP 6.6.1": 1.89}, "r²SCAN": {"lowest_site": {"film's_bonds_changed": {"broken": {"Ge–S": 1}}, "neighbours_Å": "S 2.22, Ge 2.29, S 2.30, S 2.34, S 2.76", "guest's_Bader_charge_e": 0.62, "cell's_moment_μB": 1.0, "guest's_Hirshfeld_moment_μB": 1.21, "highest_filled_level": {"share_on_the_guest": 0.68}, "lowest_empty_level": {"share_on_the_guest": 0.28}, "film's_strain_energy_eV": 1.33, "atoms_within_3.6_Å_of_the_guest_xyz": "S -1.71 0.56 1.30; Ge -0.72 -2.17 -0.16; S 1.42 -0.54 -1.72; S 1.31 1.91 0.37; S 0.99 -2.23 1.30; Ge 2.54 -2.37 -0.43"}, "highest_top": {"distance_from_the_lowest_site_Å": 9.8, "film's_bonds_changed_since_then": "none", "neighbours_Å": "S 2.23, S 2.35, S 2.39, Ge 2.68", "guest's_Bader_charge_e": 0.69, "cell's_moment_μB": 3.0, "guest's_Hirshfeld_moment_μB": 1.89, "film's_strain_energy_eV": 1.52, "atoms_within_3.6_Å_of_the_guest_xyz": "S -2.16 0.29 0.49; S 1.59 -1.71 -0.22; S 1.59 1.75 0.38; Ge 2.46 0.23 -1.04; S 1.02 0.32 -2.75; Ge 0.67 -1.85 -2.30; S -1.54 -1.94 -2.16; Ge -2.73 -1.59 1.64"}, "hops": [{"top_eV": 1.39, "neighbours_at_the_top_Å": "S 2.29, S 2.31, S 2.35", "next_site_eV": 0.96, "neighbours_there_Å": "S 2.23, S 2.29, S 2.35, S 2.41", "guest_moves_Å": 6.5, "film's_largest_move_Å": 0.3, "lesser_sites_passed": 4}, {"top_eV": 1.87, "neighbours_at_the_top_Å": "S 2.23, S 2.35, S 2.39, Ge 2.68", "next_site_eV": 1.49, "neighbours_there_Å": "S 2.36, S 2.40, S 2.40, S 2.44", "guest_moves_Å": 4.2, "film's_largest_move_Å": 0.6, "lesser_sites_passed": 3}], "film's_bonds_changed_at_the_end": "none", "lasting_change_in_the_film_eV": 0.0}}, "cell 2": {"search": "257 pulls and 13 bands met 172 sites and 38 converged saddles, in 12,485 force calls, of which the last 4,283 gained little or nothing.", "barrier_eV": {"r²SCAN": 1.66, "r²SCAN+rVV10": 1.63, "PBEsol": 1.54, "HSE06": 1.63, "DD-PBE0": 1.62}, "r²SCAN": {"lowest_site": {"film's_bonds_changed": {"broken": {"S–S": 1}, "made": {"Ge–S": 1}}, "neighbours_Å": "S 2.26, S 2.29, S 2.31, S 2.42", "guest's_Bader_charge_e": 0.94, "cell's_moment_μB": 3.0, "guest's_Hirshfeld_moment_μB": 2.4, "lowest_empty_level": {"share_on_the_guest": 0.67}, "film's_strain_energy_eV": 1.64, "atoms_within_3.6_Å_of_the_guest_xyz": "S 1.00 1.61 1.24; S -1.01 0.37 -2.03; S -1.21 -1.12 1.61; S 2.12 -1.12 -0.35; Ge 2.82 1.03 0.19"}, "highest_top": {"distance_from_the_lowest_site_Å": 9.1, "film's_bonds_changed_since_then": {"broken": {"Ge–S": 1}, "made": {"S–S": 1}}, "neighbours_Å": "S 2.15, S 2.27, S 2.41, Ge 2.81", "guest's_Bader_charge_e": 0.93, "cell's_moment_μB": 3.0, "guest's_Hirshfeld_moment_μB": 2.45, "lowest_empty_level": {"share_on_the_guest": 0.69}, "film's_strain_energy_eV": 2.38, "atoms_within_3.6_Å_of_the_guest_xyz": "S 0.11 -2.10 0.47; S 0.82 1.95 0.82; S -2.00 1.10 -0.76; Ge -1.37 2.13 1.21; S -2.04 0.42 2.50; Ge -3.28 -0.11 0.73; S 1.78 0.20 -3.04"}, "hops": [{"top_eV": 0.71, "neighbours_at_the_top_Å": "S 2.23, S 2.26, S 2.45", "next_site_eV": 0.42, "neighbours_there_Å": "S 2.26, S 2.30, S 2.42, S 2.49", "guest_moves_Å": 2.4, "film's_largest_move_Å": 0.5, "lesser_sites_passed": 1}, {"top_eV": 1.5, "neighbours_at_the_top_Å": "S 2.26, S 2.32, S 2.39", "next_site_eV": 0.81, "neighbours_there_Å": "S 2.26, S 2.27, S 2.29, S 2.32, Ge 2.87", "guest_moves_Å": 5.3, "film's_largest_move_Å": 0.9, "lesser_sites_passed": 4}, {"top_eV": 1.51, "neighbours_at_the_top_Å": "S 2.23, S 2.25, S 2.27", "next_site_eV": 0.83, "neighbours_there_Å": "S 2.31, S 2.32, S 2.33, S 2.41", "guest_moves_Å": 1.8, "film's_largest_move_Å": 1.7, "lesser_sites_passed": 1}, {"top_eV": 1.04, "neighbours_at_the_top_Å": "S 2.26, S 2.26, S 2.27", "next_site_eV": 0.43, "neighbours_there_Å": "S 2.28, S 2.28, S 2.28, S 2.29, Ge 2.83", "guest_moves_Å": 1.8, "film's_largest_move_Å": 0.6}, {"top_eV": 0.59, "neighbours_at_the_top_Å": "S 2.28, S 2.28, S 2.29, S 2.29, Ge 2.83", "next_site_eV": 0.31, "neighbours_there_Å": "S 2.28, S 2.28, S 2.29, S 2.29, Ge 2.83", "guest_moves_Å": 0.0, "film's_largest_move_Å": 1.4}, {"top_eV": 1.66, "neighbours_at_the_top_Å": "S 2.15, S 2.27, S 2.41, Ge 2.81", "next_site_eV": 1.23, "neighbours_there_Å": "S 2.21, S 2.27, S 2.29, Ge 2.35", "guest_moves_Å": 4.5, "film's_largest_move_Å": 0.9, "lesser_sites_passed": 2}], "film's_bonds_changed_at_the_end": {"broken": {"Ge–S": 1}, "made": {"S–S": 1}}, "lasting_change_in_the_film_eV": -0.5}}}, "doubts": ["Some of these results are doubtful; see the notes after them."], "notes_on_the_results": {"doubts": ["At the highest top in cell 1, in r²SCAN, r²SCAN+rVV10, PBEsol, HSE06 and DD-PBE0, much of the spin lies in the film, away from the guest.", "At the highest top in cell 1, the state in r²SCAN, r²SCAN+rVV10, PBEsol, HSE06 and DD-PBE0 has a moment of about 3 μB, but the structure was found with 1.", "At the lowest site in cell 1, the guest binds to or undoes a flaw of the cell's own (Ge with 2 bonds), which may hold some of the charge, and may be rarer in a real film.", "At the lowest site in cell 2, the guest binds to or undoes a flaw of the cell's own (Ge with 3 bonds), which may hold some of the charge, and may be rarer in a real film."]}, "run_times": ["further relaxations at one charge, in r²SCAN at the searches' cutoff, in our DFT code, 2 runs (103 atoms): 4,999 to 5,992 s each on 16 vCPUs (AMD EPYC).", "a stretch of the search for hops, in r²SCAN at the searches' cutoff, in our DFT code, 2 runs (103 atoms): 9,640 to 12,025 s each on 16 vCPUs (AMD EPYC, Intel Xeon).", "a stretch of the search for hops, in r²SCAN at the searches' cutoff, in our DFT code, 3 runs (103 atoms): 517 to 4,229 s each on one H100.", "bands that could complete a lower chain, in r²SCAN at the searches' cutoff, in our DFT code, 2 runs (103 atoms): 139 to 223 s each on one H100.", "single points in r²SCAN, with the search for lower states, in our DFT code, 6 runs (102 to 103 atoms): 219 to 2,658 s each on 8 vCPUs (AMD EPYC, Intel Xeon).", "single points in r²SCAN, then r²SCAN+rVV10, then PBEsol, with the search for lower states, in our DFT code, 5 runs (103 atoms): 558 to 2,098 s each on 8 vCPUs (AMD EPYC, Intel Xeon).", "single points in HSE06, then DD-PBE0, with the search for lower states, in our DFT code (103 atoms): 2,696 s on 16 vCPUs (Intel Xeon).", "single points in HSE06, then DD-PBE0, with the search for lower states, in our DFT code, 4 runs (103 atoms): 56 to 64 s each on one H100.", "relaxations of the film with the guest taken out, in r²SCAN at the searches' cutoff, in our DFT code, 2 runs (102 atoms): 1,368 to 1,384 s each on 4 vCPUs (Intel Xeon)."]}